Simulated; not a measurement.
{"material": "amorphous SiO₂/largely crystalline HfO₂ with an oxide layer of 75% Rb and 25% Ti", "family": "dipole layers between amorphous silica and largely crystalline hafnia", "design": {"dopant": "Ti", "codopant": "Rb", "share": 75}, "added_cations_1e14_per_cm2": {"Rb": 5.44, "Ti": 1.81}, "method": "Learned potentials made this structure. NEP89 quenched the two films, and PET-MAD relaxed them, and then, with every mass set to 25 u, melted the middle of the stack at 5000 K, held it at 3200 K for 4.5 ps, cooled it to 1400 K in 9 ps and then to 100 K, and relaxed it. r²SCAN at 500 eV (PAW, Γ point, dipole correction) then relaxed it for up to 12 steps, towards 0.12 eV/Å. Atoms tagged 0 stayed where the potentials put them, and those tagged 2 moved as one body. The undoped stacks' and crystalline oxides' values were calculated beforehand in the DFT code, with the same PAW files. A threshold shift is the vacuum step of a blank, which is the same stack with a layer of HfO₂, less this stack's.", "check_against_measurements": "This method missed its check: for six elements, differences between mean shifts were 0.32 V off, where 0.25 was allowed and predicting no change gives 0.44. That supports a large change's direction, and not its size. The other quantities are unchecked. No measured shift was compared for Rb. Measured with Ti alone, in other stacks: about +0.25 V for 1 nm of its oxide (Maeng et al., Applied Physics Letters 96, 082905, 2010).", "limits": "There is no silicon channel, gate metal or fixed charge, and the layer was put at the interface by hand. The potentials have no explicit long-range electrostatics. PET-MAD's energies favour large dipoles more than r²SCAN's do, so it probably exaggerates differences between layers. The slab's free faces can set its gap. The melt's height is fixed by an assumed volume for each oxide, which the added thickness mostly repeats.", "note": "This is one small glass. Its step scatters from glass to glass by 0.6 to 1.2 V, depending on the layer, so only the mean of many is a prediction. A state's shares are as the DFT code divides it among the atoms, and another division would give other shares.", "zero_of_the_shifts": "The blank only adds HfO₂ to HfO₂, which should shift nothing, yet its vacuum step lies 0.26 ± 0.05 V from that of the stack with no layer, for an unknown cause. So the zero of these shifts is unsure by about that much, and those from the blank were mostly more negative than the measured ones.", "threshold_shift_of_all_cells_V": {"mean": -1.564, "standard_error": 0.106, "cells": 126, "mean_from_the_stack_with_no_layer": -1.302}, "r2SCAN": {"vacuum_step_hafnia_less_silica_eV": -1.612, "slab_gap_eV": 2.231, "highest_filled_state_shares": {"Si": 0.03, "O": 0.95, "Hf": 0.0, "Rb": 0.02, "Ti": 0.0}, "lowest_empty_state_shares": {"Si": 0.0, "O": 0.24, "Hf": 0.12, "Rb": 0.0, "Ti": 0.64}, "threshold_shift_V": -0.409, "largest_force_left_eV_per_angstrom": 0.084, "dopants": {"Rb": {"effective_coordination_number": 5.53, "oxygen_bond_angstrom": 2.892, "share_of_its_oxygens_on_Si": 0.87, "share_of_its_oxygens_on_Hf": 0.23}, "Ti": {"effective_coordination_number": 3.99, "oxygen_bond_angstrom": 1.827, "share_of_its_oxygens_on_Si": 0.11, "share_of_its_oxygens_on_Hf": 0.89}}, "Si_O_Si_bridges": 44, "oxygens_on_one_Si": 9, "O_O_bonds": 0}, "structure_from_the_learned_potentials": {"cell_angstrom": [10.5, 10.5, 29.0], "elements": "Si O Si O Si O Si Si O O O Si O Si O O O Si O O O O Si O Si O O O O Si O O O O O O Si Si Si Si Si O O O O O Si O O O O O O O O O Si O O O Si Si O O O Si O Si O O Si Si O O Hf Hf O O Hf O Hf O O O O Hf Hf O Hf O Hf O O Hf O O O O O Hf O Hf O O O O Hf O O O O Hf O O Hf O O Hf Hf O O Hf O Hf Hf O Hf O O O Hf O O O Hf O O O O O O Hf Hf O Rb Rb O O O Rb O Ti O O Ti Rb O Rb Rb", "tags": "010100001111110111111101100110010010111010000111100000100001010011010010121221122121122112221112211121211111221211112211122212121221221222121222111111111111111", "positions_angstrom": [[3.743, 9.258, 7.136], [5.762, 5.022, 13.069], [0.996, 9.025, 6.294], [1.087, 2.114, 10.392], [5.669, 6.847, 7.302], [3.729, 0.395, 7.349], [1.188, 6.043, 5.975], [9.689, 3.949, 5.743], [8.214, 9.65, 12.515], [3.652, 1.499, 10.577], [7.636, 3.525, 12.22], [8.738, 1.081, 9.18], [1.382, 7.542, 10.069], [1.198, 3.704, 10.829], [6.398, 7.084, 8.727], [0.47, 6.674, 12.553], [3.452, 4.804, 14.326], [6.386, 4.389, 11.708], [0.328, 4.624, 9.745], [8.667, 10.137, 9.89], [5.602, 4.726, 15.916], [2.237, 4.005, 12.135], [3.985, 4.706, 6.096], [9.008, 1.565, 12.942], [2.6, 3.564, 13.677], [5.349, 4.508, 5.17], [6.988, 3.467, 7.004], [8.747, 2.199, 10.305], [1.856, 0.655, 12.42], [10.188, 5.199, 8.409], [9.614, 4.097, 7.371], [10.289, 3.638, 11.896], [8.946, 6.193, 8.693], [3.477, 3.138, 6.335], [2.555, 8.342, 12.254], [4.702, 2.614, 8.416], [4.977, 5.442, 14.527], [8.92, 9.114, 11.144], [4.043, 2.956, 9.913], [4.295, 1.884, 7.032], [9.001, 2.719, 11.819], [2.595, 9.152, 5.986], [4.532, 5.652, 7.346], [8.241, 4.316, 5.038], [0.747, 9.041, 7.905], [2.755, 3.895, 9.784], [1.129, 7.85, 11.744], [8.09, 7.806, 10.645], [10.461, 9.024, 11.463], [8.18, 1.117, 6.0], [0.695, 7.567, 5.628], [9.844, 1.242, 8.009], [0.072, 10.287, 5.806], [0.232, 5.026, 5.157], [1.874, 10.218, 9.923], [2.716, 5.594, 5.571], [6.854, 4.629, 5.852], [5.634, 1.477, 6.219], [7.288, 1.22, 8.41], [5.262, 3.589, 10.835], [9.772, 1.103, 6.358], [8.963, 0.112, 13.658], [5.046, 8.304, 6.799], [3.22, 8.6, 8.529], [7.017, 5.488, 10.657], [7.682, 6.586, 9.666], [6.85, 6.189, 6.362], [1.724, 8.822, 9.179], [0.929, 5.877, 7.586], [10.278, 2.436, 5.559], [2.098, 0.971, 10.894], [7.044, 1.832, 6.914], [9.515, 1.279, 20.273], [3.01, 3.055, 21.949], [1.59, 1.091, 14.327], [1.761, 6.547, 23.536], [5.864, 4.801, 23.959], [6.626, 6.717, 18.143], [2.899, 9.918, 19.9], [0.614, 4.798, 23.962], [1.762, 3.049, 23.536], [6.918, 1.309, 19.733], [8.259, 3.048, 21.95], [4.25, 3.388, 18.152], [6.886, 4.545, 19.315], [9.673, 8.297, 22.432], [7.011, 3.049, 23.536], [4.927, 6.996, 14.693], [3.122, 3.188, 19.774], [0.617, 8.298, 23.956], [4.424, 8.301, 22.431], [5.538, 10.051, 22.146], [4.227, 4.894, 20.296], [5.364, 5.018, 17.903], [3.78, 9.71, 18.063], [0.616, 1.299, 23.959], [8.258, 6.552, 21.949], [1.384, 2.93, 18.668], [1.689, 4.811, 20.271], [5.372, 8.291, 18.452], [3.057, 4.802, 23.908], [7.932, 6.552, 19.702], [0.287, 6.546, 22.146], [0.92, 1.046, 16.503], [4.204, 8.273, 20.267], [1.393, 0.148, 18.857], [8.034, 10.186, 19.858], [9.366, 8.285, 20.042], [0.289, 3.049, 22.145], [3.008, 10.048, 21.948], [8.934, 0.095, 18.011], [9.674, 4.797, 22.433], [9.298, 3.137, 18.285], [9.359, 6.196, 18.378], [0.022, 1.462, 18.233], [1.288, 8.661, 16.924], [8.308, 1.303, 23.907], [1.76, 10.048, 23.533], [0.102, 7.853, 18.338], [1.334, 6.203, 18.208], [3.761, 1.293, 20.279], [9.674, 1.3, 22.432], [5.866, 1.299, 23.961], [7.01, 6.55, 23.535], [7.998, 2.975, 19.869], [3.058, 8.299, 23.906], [2.79, 6.496, 19.793], [3.058, 1.301, 23.901], [6.842, 8.515, 19.866], [8.305, 4.8, 23.904], [4.424, 4.8, 22.432], [3.428, 2.192, 13.903], [8.309, 8.3, 23.908], [8.258, 10.051, 21.95], [0.213, 4.649, 18.92], [5.538, 3.05, 22.147], [3.009, 6.55, 21.949], [5.867, 8.302, 23.958], [9.152, 8.241, 16.801], [0.285, 10.048, 22.146], [9.314, 4.746, 20.391], [4.426, 1.299, 22.43], [7.012, 10.05, 23.537], [5.537, 6.551, 22.144], [9.432, 5.248, 14.038], [2.084, 7.225, 14.781], [4.092, 6.605, 18.171], [7.934, 0.024, 14.939], [6.486, 9.475, 17.244], [5.191, 1.715, 15.997], [1.641, 8.204, 19.806], [2.192, 10.145, 16.958], [1.206, 3.114, 14.432], [10.432, 10.329, 14.204], [8.148, 9.643, 16.567], [4.792, 9.356, 13.544], [2.908, 10.357, 15.332], [5.585, 10.051, 9.935], [3.765, 6.244, 10.901]]}, "structure_after_r2SCAN": {"cell_angstrom": [10.5, 10.5, 29.0], "elements": "Si O Si O Si O Si Si O O O Si O Si O O O Si O O O O Si O Si O O O O Si O O O O O O Si Si Si Si Si O O O O O Si O O O O O O O O O Si O O O Si Si O O O Si O Si O O Si Si O O Hf Hf O O Hf O Hf O O O O Hf Hf O Hf O Hf O O Hf O O O O O Hf O Hf O O O O Hf O O O O Hf O O Hf O O Hf Hf O O Hf O Hf Hf O Hf O O O Hf O O O Hf O O O O O O Hf Hf O Rb Rb O O O Rb O Ti O O Ti Rb O Rb Rb", "tags": "010100001111110111111101100110010010111010000111100000100001010011010010121221122121122112221112211121211111221211112211122212121221221222121222111111111111111", "positions_angstrom": [[3.743, 9.258, 7.136], [5.703, 5.08, 13.014], [0.996, 9.025, 6.294], [1.086, 2.136, 10.401], [5.669, 6.847, 7.302], [3.729, 0.395, 7.349], [1.188, 6.043, 5.975], [9.689, 3.949, 5.743], [8.191, 9.606, 12.508], [3.661, 1.511, 10.578], [7.612, 3.581, 12.212], [8.735, 1.136, 9.176], [1.338, 7.541, 10.031], [1.19, 3.734, 10.818], [6.398, 7.084, 8.727], [0.385, 6.669, 12.5], [3.406, 4.894, 14.288], [6.362, 4.435, 11.683], [0.328, 4.649, 9.748], [8.674, 10.231, 9.948], [5.553, 4.769, 15.82], [2.21, 4.114, 12.096], [3.985, 4.706, 6.096], [8.926, 1.563, 12.793], [2.555, 3.666, 13.632], [5.349, 4.508, 5.17], [6.988, 3.467, 7.004], [8.725, 2.339, 10.216], [1.872, 0.622, 12.382], [10.188, 5.199, 8.409], [9.614, 4.097, 7.371], [10.278, 3.655, 11.891], [8.946, 6.193, 8.693], [3.477, 3.138, 6.335], [2.539, 8.277, 12.194], [4.702, 2.614, 8.416], [4.934, 5.522, 14.458], [8.926, 9.135, 11.13], [4.043, 2.963, 9.899], [4.295, 1.884, 7.032], [8.964, 2.787, 11.754], [2.595, 9.152, 5.986], [4.532, 5.652, 7.346], [8.241, 4.316, 5.038], [0.747, 9.041, 7.905], [2.751, 3.891, 9.762], [1.093, 7.823, 11.708], [8.087, 7.858, 10.583], [10.467, 9.044, 11.437], [8.18, 1.117, 6.0], [0.695, 7.567, 5.628], [9.844, 1.242, 8.009], [0.072, 10.287, 5.806], [0.232, 5.026, 5.157], [1.878, 10.243, 9.883], [2.716, 5.594, 5.571], [6.854, 4.629, 5.852], [5.634, 1.477, 6.219], [7.288, 1.22, 8.41], [5.258, 3.622, 10.802], [9.772, 1.103, 6.358], [8.906, 0.154, 13.579], [5.046, 8.304, 6.799], [3.22, 8.6, 8.529], [7.018, 5.524, 10.648], [7.691, 6.604, 9.652], [6.85, 6.189, 6.362], [1.722, 8.831, 9.174], [0.929, 5.877, 7.586], [10.278, 2.436, 5.559], [2.104, 0.984, 10.864], [7.044, 1.832, 6.914], [9.334, 1.326, 20.067], [2.819, 3.094, 21.731], [1.525, 1.19, 14.232], [1.57, 6.586, 23.317], [5.673, 4.84, 23.741], [6.466, 6.751, 17.981], [2.744, 9.952, 19.694], [0.424, 4.837, 23.744], [1.571, 3.088, 23.317], [6.764, 1.345, 19.468], [8.068, 3.088, 21.731], [4.079, 3.404, 17.942], [6.729, 4.575, 19.149], [9.482, 8.336, 22.213], [6.82, 3.088, 23.318], [4.905, 7.077, 14.633], [2.956, 3.215, 19.55], [0.426, 8.337, 23.738], [4.233, 8.34, 22.213], [5.347, 10.09, 21.928], [4.061, 4.937, 20.061], [5.2, 5.048, 17.782], [3.635, 9.738, 17.875], [0.426, 1.339, 23.74], [8.067, 6.591, 21.731], [1.219, 2.96, 18.491], [1.517, 4.864, 20.055], [5.22, 8.319, 18.27], [2.866, 4.842, 23.689], [7.782, 6.581, 19.504], [0.096, 6.585, 21.928], [0.817, 1.119, 16.343], [4.03, 8.299, 20.064], [1.232, 0.191, 18.69], [7.848, 10.206, 19.632], [9.192, 8.324, 19.829], [0.098, 3.089, 21.927], [2.817, 10.088, 21.73], [8.846, 0.066, 17.829], [9.483, 4.836, 22.214], [9.134, 3.164, 18.058], [9.202, 6.237, 18.177], [-0.126, 1.496, 18.044], [1.145, 8.721, 16.735], [8.117, 1.342, 23.689], [1.569, 10.087, 23.314], [-0.056, 7.899, 18.121], [1.172, 6.248, 17.981], [3.604, 1.33, 20.071], [9.483, 1.339, 22.213], [5.675, 1.338, 23.743], [6.819, 6.589, 23.316], [7.85, 2.998, 19.648], [2.868, 8.338, 23.688], [2.614, 6.542, 19.565], [2.867, 1.34, 23.682], [6.655, 8.551, 19.714], [8.114, 4.84, 23.686], [4.233, 4.84, 22.214], [3.368, 2.282, 13.828], [8.118, 8.339, 23.689], [8.067, 10.09, 21.732], [0.058, 4.69, 18.702], [5.347, 3.089, 21.929], [2.818, 6.589, 21.731], [5.676, 8.341, 23.74], [9.021, 8.243, 16.564], [0.094, 10.088, 21.927], [9.156, 4.776, 20.173], [4.235, 1.338, 22.212], [6.821, 10.089, 23.318], [5.346, 6.591, 21.926], [9.389, 5.269, 14.048], [2.031, 7.226, 14.702], [3.929, 6.648, 17.964], [7.84, 0.148, 14.834], [6.386, 9.535, 17.143], [5.202, 1.772, 15.828], [1.472, 8.246, 19.595], [2.063, 10.197, 16.79], [1.159, 3.226, 14.385], [10.37, 10.413, 14.134], [8.025, 9.655, 16.392], [4.639, 9.417, 13.404], [2.829, 10.436, 15.202], [5.613, 10.026, 9.931], [3.767, 6.297, 10.69]]}, "run_times": ["melt and quench of 2 cells with the learned potential PET-MAD, 64 runs (159 atoms): 2,963 to 5,869 s each on 4 vCPUs (AMD EPYC, Intel Xeon).", "r²SCAN relaxation, 126 runs (159 atoms): 98 to 1,283 s each on 16 vCPUs (AMD EPYC, Intel Xeon).", "HSE06 single point, 4 runs (159 atoms): 597 to 708 s each on 16 vCPUs (AMD EPYC)."]}